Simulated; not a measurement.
{"formula": "GdVO4", "space_group": "I4_1/amd", "property": "formation and cohesive energy", "units": {"formation energy": "eV per atom", "cohesive energy": "eV per atom"}, "notes": ["The measured volume is a single paper's, mostly at room temperature, and other papers' can differ from it by 1 or 2%.", "These energies are for 0 K, without zero-point motion, and without spin–orbit coupling unless their method names it.", "The starting structure is a measured one from the Crystallography Open Database, with 12 atoms in the primitive cell.", "The ground states with a U are in PBE+U (U = 2.4 eV on V).", "Each ground state has the lowest of a few collinear magnetic orders, which needn't be the real crystal's.", "A method without structure_from relaxed the crystal itself. Its time sums all of its runs on this crystal, with any search of magnetic orders. A method with structure_from starts from that ground state, whose runs its time leaves out, and so does one with relaxed_again_from, which then relaxes the crystal by its own method. Runs on elements and free atoms, which many crystals share, are mostly left out too. Machines differ, so like runs' times can differ severalfold. K-points are counted before symmetry."], "calculated": {"the local density approximation": [{"method": "LDA", "program": "our DFT code", "notes": ["Its PAW files were made for PBE, and in tests two programs' LDA formation energies typically differed by 0.01 eV per atom, and by 0.02 in oxides."], "values": {"formation energy": -3.305}, "magnetic_order": "antiferromagnetic", "vCPU_hours": 0.23, "longest_run": "Our DFT code, LDA single point (48 atoms, 16 k-points, spin-polarised, light settings): 27 s on 4 vCPUs (AMD EPYC)", "notes_on_the_results": {"notes": ["Its formation energy is from hcp Gd (space group P6_3/mmc, antiferromagnetic in LDA, unlike the real metal), bcc V (space group Im-3m) and O₂ molecules."]}}], "GGAs": [{"method": "BLYP", "program": "our DFT code", "values": {"formation energy": -3.177}, "magnetic_order": "antiferromagnetic", "vCPU_hours": 0.18, "longest_run": "Our DFT code, BLYP single point with band energies (12 atoms, 6×6×6 k-mesh, bands at 60 k-points, spin-polarised): 26 s on 4 vCPUs (AMD EPYC)", "notes_on_the_results": {"notes": ["Its formation energy is from hcp Gd (space group P6_3/mmc, antiferromagnetic in BLYP, unlike the real metal), bcc V (space group Im-3m) and O₂ molecules."]}}, {"method": "PBE", "program": "our DFT code", "values": {"formation energy": -3.016}, "magnetic_order": "antiferromagnetic", "vCPU_hours": 0.19, "longest_run": "Our DFT code, PBE single point with band energies (12 atoms, 6×6×6 k-mesh, bands at 60 k-points, spin-polarised): 25 s on 4 vCPUs (AMD EPYC)", "notes_on_the_results": {"notes": ["Its formation energy is from hcp Gd (space group P6_3/mmc, antiferromagnetic in PBE, unlike the real metal), bcc V (space group Im-3m) and O₂ molecules."]}}, {"method": "PBEsol", "program": "our DFT code", "values": {"formation energy": -3.062}, "magnetic_order": "antiferromagnetic", "vCPU_hours": 0.24, "longest_run": "Our DFT code, PBEsol single point with band energies (12 atoms, 256 k-points, bands at 60 k-points, spin-polarised): 27 s on 4 vCPUs (AMD EPYC)", "notes_on_the_results": {"notes": ["Its formation energy is from hcp Gd (space group P6_3/mmc, antiferromagnetic in PBEsol, unlike the real metal), bcc V (space group Im-3m) and O₂ molecules."]}}, {"method": "revPBE", "program": "our DFT code", "values": {"formation energy": -2.883}, "magnetic_order": "antiferromagnetic", "vCPU_hours": 0.2, "longest_run": "Our DFT code, revPBE single point with band energies (12 atoms, 6×6×6 k-mesh, bands at 60 k-points, spin-polarised): 26 s on 4 vCPUs (AMD EPYC)"}, {"method": "RPBE", "program": "our DFT code", "values": {"formation energy": -2.881}, "magnetic_order": "antiferromagnetic", "vCPU_hours": 0.19, "longest_run": "Our DFT code, RPBE single point with band energies (12 atoms, 6×6×6 k-mesh, bands at 60 k-points, spin-polarised): 23 s on 4 vCPUs (AMD EPYC)"}], "GGAs with dispersion forces": [{"method": "BEEF-vdW", "program": "VASP 6.6.1", "values": {"formation energy": -3.045}, "magnetic_order": "ferromagnetic, undecided", "notes_on_the_results": {"notes": ["Its formation energy is from hcp Gd (space group P6_3/mmc, antiferromagnetic in BEEF-vdW, unlike the real metal), bcc V (space group Im-3m) and O₂ molecules."]}}, {"method": "optB86b-vdW", "program": "VASP 6.6.1", "values": {"formation energy": -3.175}, "magnetic_order": "antiferromagnetic", "notes_on_the_results": {"notes": ["Its formation energy is from hcp Gd (space group P6_3/mmc, antiferromagnetic in optB86b-vdW, unlike the real metal), bcc V (space group Im-3m) and O₂ molecules."]}}, {"method": "optB88-vdW", "program": "VASP 6.6.1", "values": {"formation energy": -3.266}, "magnetic_order": "antiferromagnetic", "notes_on_the_results": {"notes": ["Its formation energy is from hcp Gd (space group P6_3/mmc, antiferromagnetic in optB88-vdW, unlike the real metal), bcc V (space group Im-3m) and O₂ molecules."]}}, {"method": "PBE+D3", "program": "our DFT code", "values": {"formation energy": -3.023}, "magnetic_order": "antiferromagnetic", "vCPU_hours": 0.17, "longest_run": "Our DFT code, PBE+D3 single point with band energies (12 atoms, 6×6×6 k-mesh, bands at 60 k-points, spin-polarised): 26 s on 4 vCPUs (AMD EPYC)", "notes_on_the_results": {"notes": ["Its formation energy is from hcp Gd (space group P6_3/mmc, antiferromagnetic in PBE+D3, unlike the real metal), bcc V (space group Im-3m) and O₂ molecules."]}}, {"method": "rev-vdW-DF2", "program": "VASP 6.6.1", "values": {"formation energy": -3.166}, "magnetic_order": "antiferromagnetic", "notes_on_the_results": {"notes": ["Its formation energy is from hcp Gd (space group P6_3/mmc, antiferromagnetic in rev-vdW-DF2, unlike the real metal), bcc V (space group Im-3m) and O₂ molecules."]}}, {"method": "revPBE+D3", "program": "our DFT code", "values": {"formation energy": -2.904}, "magnetic_order": "antiferromagnetic", "vCPU_hours": 0.17, "longest_run": "Our DFT code, revPBE+D3 single point with band energies (12 atoms, 6×6×6 k-mesh, bands at 60 k-points, spin-polarised): 25 s on 4 vCPUs (AMD EPYC)", "notes_on_the_results": {"notes": ["Its formation energy is from hcp Gd (space group P6_3/mmc, antiferromagnetic in revPBE+D3, unlike the real metal), bcc V (space group Im-3m) and O₂ molecules."]}}, {"method": "rVV10", "program": "VASP 6.6.1", "values": {"formation energy": -3.2}, "magnetic_order": "antiferromagnetic", "notes_on_the_results": {"notes": ["Its formation energy is from hcp Gd (space group P6_3/mmc, antiferromagnetic in rVV10, unlike the real metal), bcc V (space group Im-3m) and O₂ molecules."]}}, {"method": "vdW-DF-cx", "program": "VASP 6.6.1", "values": {"formation energy": -3.108}, "magnetic_order": "antiferromagnetic", "notes_on_the_results": {"notes": ["Its formation energy is from hcp Gd (space group P6_3/mmc, antiferromagnetic in vdW-DF-cx, unlike the real metal), bcc V (space group Im-3m) and O₂ molecules."]}}, {"method": "vdW-DF2", "program": "VASP 6.6.1", "values": {"formation energy": -3.359}, "magnetic_order": "antiferromagnetic", "notes_on_the_results": {"notes": ["Its formation energy is from hcp Gd (space group P6_3/mmc, antiferromagnetic in vdW-DF2, unlike the real metal), bcc V (space group Im-3m) and O₂ molecules."]}}, {"method": "vdW-DF3-opt2", "program": "VASP 6.6.1", "values": {"formation energy": -3.197}, "magnetic_order": "antiferromagnetic", "notes_on_the_results": {"notes": ["Its formation energy is from hcp Gd (space group P6_3/mmc, antiferromagnetic in vdW-DF3-opt2, unlike the real metal), bcc V (space group Im-3m) and O₂ molecules."]}}], "meta-GGAs": [{"method": "LAK", "program": "VASP 6.6.1", "values": {"formation energy": -3.287}, "magnetic_order": "antiferromagnetic", "notes_on_the_results": {"notes": ["Its formation energy is from ferromagnetic hcp Gd (space group P6_3/mmc), bcc V (space group Im-3m, antiferromagnetic in LAK, unlike the real metal) and O₂ molecules."]}}, {"method": "r²SCAN", "program": "our DFT code", "values": {"formation energy": -3.251, "cohesive energy": 6.59}, "magnetic_order": "antiferromagnetic", "vCPU_hours": 0.27, "longest_run": "Our DFT code, r²SCAN single point with band energies (12 atoms, 6×6×6 k-mesh, bands at 4 k-points, spin-polarised): 25 s on 4 vCPUs (Intel Xeon 6975P-C)"}, {"method": "r²SCAN", "program": "VASP 6.6.1", "values": {"formation energy": -3.264, "cohesive energy": 6.58}, "magnetic_order": "antiferromagnetic"}, {"method": "r²SCAN+D3", "program": "our DFT code", "values": {"formation energy": -3.259}, "magnetic_order": "antiferromagnetic", "vCPU_hours": 0.32, "longest_run": "Our DFT code, r²SCAN+D3 single point with band energies (12 atoms, 256 k-points, bands at 60 k-points, spin-polarised): 26 s on 16 vCPUs (Intel Xeon)"}, {"method": "r²SCAN+D4", "program": "our DFT code", "values": {"formation energy": -3.294}, "magnetic_order": "antiferromagnetic", "vCPU_hours": 0.24, "longest_run": "Our DFT code, r²SCAN+D4 relaxation (12 atoms, 4×4×4 k-mesh, spin-polarised, 6 steps): 26 s on 4 vCPUs (AMD EPYC)"}, {"method": "r²SCAN+rVV10", "program": "our DFT code", "values": {"formation energy": -3.288, "cohesive energy": 6.73}, "magnetic_order": "antiferromagnetic", "vCPU_hours": 0.31, "longest_run": "Our DFT code, r²SCAN+rVV10 relaxation (12 atoms, 32 k-points, spin-polarised, 6 steps): 18 s on 4 vCPUs (AMD EPYC)"}], "functionals with a Hubbard U": [{"method": "PBE+U", "program": "our DFT code", "is_fitted_to_such_measurements": true, "notes": ["The reference energies of O₂, F₂, Cl₂ and each metal with a U, and most values of U, were fitted to measured formation enthalpies, which may have included this crystal's."], "values": {"formation energy": -3.164}, "magnetic_order": "antiferromagnetic", "vCPU_hours": 0.21, "longest_run": "Our DFT code, PBE+U single point with band energies (12 atoms, 6×6×6 k-mesh, bands at 60 k-points, spin-polarised): 28 s on 4 vCPUs (AMD EPYC)", "notes_on_the_results": {"notes": ["Its formation energy is from hcp Gd (space group P6_3/mmc, antiferromagnetic in PBE, unlike the real metal), V's fitted energy and O₂'s fitted energy."]}}], "hybrid functionals": [{"method": "B3LYP", "program": "our DFT code", "values": {}, "magnetic_order": "antiferromagnetic, undecided", "vCPU_hours": 1.8, "longest_run": "Our DFT code, B3LYP single point (12 atoms, 3×3×3 k-mesh, spin-polarised): 95 s on 16 vCPUs (AMD EPYC)"}, {"method": "HSE06", "program": "our DFT code", "values": {"formation energy": -3.111}, "magnetic_order": "antiferromagnetic, undecided", "vCPU_hours": 1.7, "longest_run": "Our DFT code, HSE06 relaxation (12 atoms, 3×3×3 k-mesh, spin-polarised, 6 steps): 74 s on 16 vCPUs (Intel Xeon)", "notes_on_the_results": {"notes": ["Its formation energy is from ferromagnetic hcp Gd (space group P6_3/mmc), bcc V (space group Im-3m, ferromagnetic in the lowest state that our search found in HSE06, unlike the real metal; the moments lower it by about 35 meV per atom) and O₂ molecules."]}}, {"method": "HSE06+D3", "program": "our DFT code", "values": {"formation energy": -3.094}, "magnetic_order": "antiferromagnetic, undecided", "vCPU_hours": 1.1, "longest_run": "Our DFT code, HSE06+D3 single point (12 atoms, 3×3×3 k-mesh, spin-polarised): 40 s on 16 vCPUs (AMD EPYC)", "notes_on_the_results": {"notes": ["Its formation energy is from ferromagnetic hcp Gd (space group P6_3/mmc), bcc V (space group Im-3m, ferromagnetic in the lowest state that our search found in HSE06+D3, unlike the real metal; the moments lower it by about 35 meV per atom) and O₂ molecules."]}}, {"method": "HSEsol", "program": "our DFT code", "values": {"formation energy": -3.171}, "magnetic_order": "antiferromagnetic, undecided", "vCPU_hours": 3.8, "longest_run": "Our DFT code, HSEsol relaxation (12 atoms, 3×3×3 k-mesh, spin-polarised, 6 steps): 5.6 min on 16 vCPUs (Intel Xeon)", "notes_on_the_results": {"notes": ["Its formation energy is from ferromagnetic hcp Gd (space group P6_3/mmc), bcc V (space group Im-3m, ferromagnetic in the lowest state that our search found in HSEsol, unlike the real metal) and O₂ molecules."]}}, {"method": "PBE0", "program": "our DFT code", "values": {}, "magnetic_order": "antiferromagnetic, undecided", "vCPU_hours": 1.6, "longest_run": "Our DFT code, PBE0 relaxation (12 atoms, 3×3×3 k-mesh, spin-polarised, 6 steps): 78 s on 16 vCPUs (Intel Xeon)"}, {"method": "r²SCAN0", "program": "our DFT code", "values": {}, "magnetic_order": "antiferromagnetic, undecided", "vCPU_hours": 1.5, "longest_run": "Our DFT code, r²SCAN0 relaxation (12 atoms, 3×3×3 k-mesh, spin-polarised, 5 steps): 59 s on 16 vCPUs (Intel Xeon)", "notes_on_the_results": {"notes": ["Its formation energy is from hcp Gd (space group P6_3/mmc, antiferromagnetic in the lowest state that our search found in r²SCAN0, unlike the real metal), bcc V (space group Im-3m) and O₂ molecules."]}}, {"method": "r²SCANh", "program": "our DFT code", "values": {}, "magnetic_order": "antiferromagnetic, undecided", "vCPU_hours": 1.3, "longest_run": "Our DFT code, r²SCANh relaxation (12 atoms, 3×3×3 k-mesh, spin-polarised, 5 steps): 39 s on 16 vCPUs (AMD EPYC)"}]}, "without_a_value": [{"methods": ["AM05 in VASP"], "why": "It ran, and gave no value of this that we count. Its report says: Elemental O couldn't be calculated in AM05, so there is no formation energy."}, {"methods": ["SCAN in VASP"], "why": "Our set-up doesn't run it."}, {"methods": ["revTPSS in VASP"], "why": "Our set-up doesn't run it."}, {"methods": ["MS2 in VASP"], "why": "Our set-up doesn't run it."}, {"methods": ["OFR2 in VASP"], "why": "Our set-up doesn't run it."}]}